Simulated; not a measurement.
{"material": "amorphous Ge₃₅S₅₀Te₁₅", "nominal_atomic_percent": {"Ge": 35.0, "S": 50.0, "Te": 15.0}, "how_its_cells_were_made": "A learned potential (a NEP) cooled 6 melts of about 100 atoms (starting temperature 1200 K) at 0.7 K/ps, under 0.3 GPa, and another, PET-MAD, annealed them. VASP, in r²SCAN+rVV10 without spin, then relaxed each glass's atoms and volume at 0 K. The melts were cooled under a load, which was chosen to bring six trial glasses near their measured densities. So fast a quench leaves more disorder than a real glass has, and the composition may really crystallise or unmix.", "cells": 6, "density": {"method": "The volume that VASP's r²SCAN+rVV10 gave after the learned potential's quench.", "known_error": "It was about 4% under the measured density in 32 chalcogenide glasses and films.", "g_per_cm3": 3.52}, "thermal_conductivity": {"method": "Calculated by the harmonic theory of Allen and Feldman, in r²SCAN+rVV10 without spin, by our plane-wave PAW DFT code. That relaxed each cell's atoms again at its volume, to 0.003 eV/Å, and found its force constants by perturbation theory, at 300 eV and Γ. They were interpolated to 4×4×4 wavevectors, with the long-ranged forces of the Born charges. Those forces are left out in cell 2, and the levels there are smeared by 0.05 eV. A mode's diffusivity sums its couplings to the others by the heat flux, and we gave that sum's delta function a Gaussian's standard deviation of 0.51 to 0.53 meV, which is four spacings of the lower half of the modes. The modes have Bose–Einstein statistics, and the structure is frozen at every temperature. Anharmonicity, the long free paths of sound waves, any electrons' heat and a film's interfaces are left out.", "known_error": "It usually reads low, and it failed its check on changes. For about 35 chalcogenide glasses and films at room temperature, it gave a median of about 0.75 of the measured value, and 0.6 to 1.15 for eight in ten. Most bulk selenides read about 0.7, as did Ge₂Sb₂Te₅, the best-measured film, while one laboratory's films and two Te-rich glasses mostly read high. It followed the changes among bulk Ge–Ga–Se glasses, but among like tellurides it did worse than assuming none. Other temperatures are unchecked, and many such glasses soften or crystallise below 600 K.", "numerical_tests": "In tests on about ten chalcogenide cells, another k-point moved the value at 300 K by up to 4%, and the recommended 500 eV by about 1% at most. Leaving out the Born charges' forces lowered it by 2 to 6%. VASP's force constants, with our own sum, gave 7% more in one cell. Twice the atoms moved GeSe₂'s by −1 ± 3%.", "cautions": ["Some of these results are doubtful; see the notes after them."], "at_300_k_w_per_m_k": 0.187, "its_standard_error_over_the_cells": 0.004, "by_cell_at_300_k_w_per_m_k": {"1": 0.178, "2": 0.193, "3": 0.186, "4": 0.175, "5": 0.198, "6": 0.193}, "thermal_diffusivity_at_300_k_mm2_per_s": 0.143, "by_temperature_w_per_m_k": {"100 K": 0.155, "150 K": 0.171, "200 K": 0.179, "250 K": 0.184, "300 K": 0.187, "400 K": 0.19, "500 K": 0.192, "600 K": 0.193}, "notes_on_the_results": {"cautions": ["In cells 4 and 5, some interpolated modes away from Γ are imaginary, and are left out.", "Cell 2: Its response to a field was very uneven, or off by over 10% by the program's estimate, so it was run again without the field."]}}, "minimum_thermal_conductivity": {"method": "Cahill and Pohl's formula, for comparison, with the speeds of sound from Voigt's averages of VASP's r²SCAN+rVV10 elastic constants. For those a learned potential proposed how the ions follow a strain.", "known_error": "It reads high. For about 35 chalcogenides, the value at 300 K was a median 1.3 times the measured one, and 1.1 to 2.1 for eight in ten. Such cells' Young's moduli average about 14% under the measured ones, so the speeds are probably a little low.", "longitudinal_and_transverse_speeds_km_per_s": [2.67, 1.52], "at_300_k_w_per_m_k": 0.33, "at_high_temperature_w_per_m_k": 0.34}, "thermodynamics": {"method": "Our harmonic sums over the same r²SCAN+rVV10 modes of our DFT code, at constant volume.", "known_error": "They weren't checked against measurements. They leave out anharmonicity, expansion, the glass transition and the configurational entropy.", "heat_capacity_j_per_g_k": {"100 K": 0.235, "150 K": 0.298, "200 K": 0.336, "250 K": 0.358, "300 K": 0.373, "400 K": 0.388, "500 K": 0.396, "600 K": 0.401}, "vibrational_entropy_at_300_k_j_per_k_and_mole_of_atoms": 34.3, "zero_point_energy_mev_per_atom": 36.9}, "vibrations": {"method": "Our sums over the same harmonic r²SCAN+rVV10 modes and Allen–Feldman diffusivities of our DFT code, with the cells pooled. A participation ratio is 1 where all atoms share a mode's energy equally.", "known_error": "They weren't checked against measurements. In four cells of various glasses, VASP's wavenumbers agreed within about 5 cm⁻¹ (root mean square). So small a cell describes the lowest band poorly, and overstates a localised mode's participation ratio.", "columns": ["per cent of the modes", "their mean diffusivity in mm²/s", "per cent of the conductivity at 300 K", "their mean participation ratio at Γ", "per cent of the infrared intensity at Γ, by the Born charges of cells 1, 3, 4, 5 and 6"], "by_wavenumber_per_cm": {"0 to 50": [10.3, 0.399, 31.9, 0.31, 1.0], "50 to 100": [18.8, 0.218, 31.4, 0.41, 2.7], "100 to 150": [18.3, 0.14, 19.3, 0.37, 6.2], "150 to 200": [12.4, 0.074, 6.7, 0.26, 6.1], "200 to 250": [6.1, 0.029, 1.3, 0.11, 4.9], "250 to 300": [3.4, 0.013, 0.3, 0.04, 8.4], "300 to 350": [9.1, 0.038, 2.2, 0.12, 27.5], "350 to 400": [14.0, 0.063, 5.2, 0.19, 31.0], "400 to 450": [7.6, 0.039, 1.7, 0.15, 12.0], "450 to 500": [0.1, 0.0, 0.0, 0.02, 0.1]}}, "dielectric_response": {"method": "Perturbation theory in r²SCAN+rVV10 by our DFT code, on one shifted k-point, with the ions' part from the harmonic modes at Γ. One soft mode can dominate that part in a cell, so these are medians over cells 1, 3, 4, 5 and 6.", "known_error": "These weren't checked against measurements, and defect levels in a quenched cell's gap can inflate them. In 99 chalcogenide cells the electronic constant was a median 6% above that of a method in VASP, and the static one 9%. In cells 5 and 6, the program warned that the k-points may be too few for this response.", "electronic_dielectric_constant": 6.37, "static_dielectric_constant": 10.6, "mean_born_charges_e": {"Ge": 2.43, "S": -1.54, "Te": -0.43}}, "run_times": ["r²SCAN+rVV10 relaxation, perturbation theory with a field and Allen–Feldman sums in our DFT code, 6 runs (100 atoms): 609 to 883 s each on 16 vCPUs (AMD EPYC).", "r²SCAN+rVV10 relaxation, perturbation theory and Allen–Feldman sums in our DFT code (100 atoms): 561 s on 16 vCPUs (AMD EPYC)."]}